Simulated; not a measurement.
{"formula": "Ag2CdSnS4", "space_group": "Pc", "property": "point defect", "of": {"defect": "Cd on Sn's site"}, "method": {"name": "HSE06 supercell at one k-point, with the atoms held where r²SCAN+rVV10 left them after a search in PBEsol, and corrected for its size", "program": "VASP 6.6.1, with our DFT code for the band gap and the permittivities, and pydefect 0.10.1 for the correction"}, "notes": ["Charges from 0 to −2 were calculated, in a supercell of 48 atoms whose images lie 9.7 Å apart. There, at one mean-value k-point, away from Γ, VASP relaxed eight defect structures with PBEsol, and then, with r²SCAN+rVV10, the best at each charge that the defect held. A relaxation stops, often at its first step in the second functional, once it is predicted to gain under 4 meV more in the first or 8 meV in the second, and that gain is counted. One that runs out of steps may have up to 50 meV left. The size correction (after Kumagai and Oba) uses a static permittivity of 9.1 to 9.5 by axis.", "This Cd has no valence electron left to give once the defect's charge is −2, so at 0 the further holes are on the host's atoms. Only the nearest neighbours are listed, so longer bonds may be left out.", "The remaining notes are on the crystal's structure and ground state.", "r²SCAN+rVV10 puts Cu's and Ag's filled d levels too high, so such a compound's gap is typically 0.6 to 1.1 eV too narrow, and can close."], "values": {"host_band_gap_eV": 1.58, "stable_charges": [0, -1, -2], "further_charges_may_be_stable": true, "transition_levels": [{"charges": "0/-1", "above_valence_band_eV": 0.33, "below_conduction_band_eV": 1.25}, {"charges": "-1/-2", "above_valence_band_eV": 0.9, "below_conduction_band_eV": 0.68}]}, "structure": {"cell": {"a": 6.73, "b": 7.037, "c": 10.608, "beta": 129.5}, "sites": [["Ag", "2a", 0, 0.1566, 0], ["Ag", "2a", 0.2629, 0.3293, 0.7515], ["Cd", "2a", 0.7474, 0.324, 0.2448], ["Sn", "2a", 0.4981, 0.1742, 0.4981], ["S", "2a", 0.1353, 0.3306, 0.2552], ["S", "2a", 0.3736, 0.1474, 0.9961], ["S", "2a", 0.6271, 0.3324, 0.7421], ["S", "2a", 0.8579, 0.1781, 0.5]], "relaxed_in": "r²SCAN+rVV10", "starting_structure": "a calculated one from the Open Quantum Materials Database"}, "ground_state": {"method": "r²SCAN+rVV10", "program": "our DFT code", "energy_above_hull_meV_per_atom": 6, "magnetic_order": "none"}, "notes_on_the_results": {"notes": ["VASP then ran HSE06 on four of the defect's structures and on the perfect cell, with the atoms held. Those are the states that were stable in r²SCAN or might become so, and the hybrid hasn't tested any other charge. The valence-band top is the perfect cell's highest level, moved by r²SCAN's step from its k-point to the true top, and the gap of 1.6 eV is HSE06's by our DFT code. These values leave out spin–orbit coupling, which narrows the ground state's gap by 0.02 eV.", "As the Fermi level rises through the gap, the defect's charge goes from 0 to −1, then −2. (0/−1) lies 0.33 eV above the valence-band top and 1.25 eV below the conduction-band bottom. (−1/−2) lies 0.90 eV above the valence-band top and 0.68 eV below the conduction-band bottom. No positive state was found to be stable in the gap.", "Counting from the valence-band top, the study from r²SCAN+rVV10's energies, in the same gap, has (0/−1) at 0.67 eV; (−1/−2) at 1.17 eV.", "At a charge of −2, it has 4 S at 2.51 Å, where Sn had 4 S at 2.41 Å. At a charge of −1, with one unpaired electron and 57% of the atoms' spin on five S and two Ag, it has 4 S at 2.51 Å, where Sn had 4 S at 2.41 Å. At a charge of 0, it has 4 S at 2.51 Å, where Sn had 4 S at 2.41 Å.", "No run was made at a positive charge, since the search stops where PBEsol shows no level of the defect's own for more holes, so such a state isn't ruled out."], "on_the_method": {"known_error": "This sort of defect wasn't checked systematically, but donors' levels deeper than 0.1 eV were 0.3 eV from measured ones on average, and anion vacancies' 0.5 eV."}}, "run_times": {"this_property": ["Our DFT code, r²SCAN single point (16 atoms, 36 k-points): 19 s on 4 vCPUs (AMD EPYC).", "Our DFT code, r²SCAN single point (16 atoms, 96 k-points): 12 s on 16 vCPUs (AMD EPYC).", "Our DFT code, r²SCAN single point with band energies (16 atoms, 72 k-points, bands at 127 k-points): 30 s on 16 vCPUs (AMD EPYC).", "Our DFT code, r²SCAN single point with band energies, 2 runs (16 atoms): 30 s (54 k-points, bands at 4 k-points) and 36 s (72 k-points, bands at 5 k-points) on 4 vCPUs (AMD EPYC).", "Our DFT code, HSE06 single point (16 atoms, 54 k-points): 2.7 min on 32 vCPUs (AMD EPYC).", "Our DFT code, r²SCAN DFPT Γ-point phonons, permittivity and Born charges with their ground state (16 atoms, 72 k-points, 294-point k-mesh for the density and further k-points of its own for the field's response): 7.8 min on 16 vCPUs (AMD EPYC).", "pydefect, finite-size charge corrections, 13 runs: 2 s each on 4 vCPUs (AMD EPYC), summing to 26 s.", "Its runs, timed or not, include those on the perfect crystal, and the semilocal search for the defect's structures."]}}